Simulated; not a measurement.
{"formula": "Fe2CoGe", "space_group": "F-43m", "property": "surface energy and work function", "of": {"face": "(1 0 0)", "termination": "half a plane of FeGe, with FeCo at 1.42 Å beneath it as cut"}, "method": {"name": "r²SCAN on a slab", "program": "dft", "known_error": "In our r²SCAN tests on four faces of Fe and Ni, work functions were 0.25 to 1.0 eV too low, and Fe's mean surface energy matched measurement; other magnets' are untested."}, "notes": ["The slab was started in the crystal's magnetic order, and no other was tried at the face.", "The surface stress is rough: in our test on one face of a metal, it went from 0.8 to 1.9 N/m with the mesh and the thickness.", "The moments are sizes, for each element's outermost atoms, however deep those lie. Each is within a sphere whose radius is about 0.4 of its atom's shortest bond, so a change in that bond at the face changes the value by that alone.", "The cut leaves half of one plane on each side, and a face that ends in a whole plane can have very different values.", "The cut breaks 37.0 Fe–Ge (2.46 to 2.85 Å), 24.7 Fe–Co (2.46 to 2.85 Å), 12.3 Co–Ge (2.46 Å) and 12.3 Fe–Fe (2.46 Å) bonds per nm², for the two new faces together.", "The slab is bare and stoichiometric. A learned potential (PET-OMat) chose its cut and starting positions, from which r²SCAN relaxed it. A reconstruction may have been missed, and no other thickness was tried.", "The remaining notes are on the crystal's structure and ground state.", "r²SCAN puts the magnetic metals Cr, Fe and Co too low in energy beside many of their compounds, so one that has been made can seem unstable, most of all where that element is among its competing phases.", "r²SCAN can give a metal moments that are too large, or that the real one lacks, and can choose the wrong order."], "values": {"surface_energy_J_per_m2": 2.14, "work_function_eV": 4.3, "tensile_surface_stress_averaged_over_directions_N_per_m": 3.3, "outer_atoms_move_out_from_slab_middle_A": {"Fe": -0.12, "Ge": -0.06}, "moment_within_spheres_of_topmost_atoms_μB": {"Fe": 3.07, "Co": 1.56}, "their_moment_within_spheres_in_the_crystal_μB": {"Fe": 2.84, "Co": 1.33}}, "structure": {"cell": {"a": 5.692}, "sites": [["Fe", "4a", 0, 0, 0], ["Fe", "4c", 0.25, 0.25, 0.25], ["Co", "4b", 0.5, 0.5, 0.5], ["Ge", "4d", 0.75, 0.75, 0.75]], "relaxed_in": "r²SCAN", "starting_structure": "a calculated one from the Materials Cloud three-dimensional crystals database, as copied in the data set Massive Atomic Diversity", "slab": {"atoms": 32, "thickness_A": 11.4, "surface_cell": {"a": 5.69, "b": 5.69, "gamma": 90.0}}}, "ground_state": {"method": "r²SCAN", "program": "dft", "energy_above_hull_meV_per_atom": 47, "magnetic_order": "ferromagnetic"}, "notes_on_the_results": {"notes": ["Another cut of this face gives 2.11 J/m², as the mean of its two sides."]}, "run_times": {"this_property": ["The learned potential PET-OMat, screening and relaxations of candidate slabs, 3 runs (at most 96 atoms): from 23 s (1 face) to 70 s (7 faces) on 16 vCPUs (AMD EPYC), summing to 1.9 min.", "r²SCAN relaxation in a fixed cell, 5 runs (spin-polarised, cell with vacuum): from 2.0 min (16 atoms, 81 k-points, 5 steps) to 46 min (32 atoms, 54 k-points, 8 steps) on 16 vCPUs (AMD EPYC), summing to 73 min.", "r²SCAN single point, 7 runs (spin-polarised): from 47 s (16 atoms, 196 k-points, cell with vacuum) to 12 min (32 atoms, 100 k-points, cell with vacuum) on 16 vCPUs, summing to 44 min.", "r²SCAN single point, 3 runs (4 atoms, spin-polarised): from 2.2 min (3,920 k-points) to 7.6 min (4,620 k-points) on 4 vCPUs (AMD EPYC), summing to 12 min.", "Together these used 32 vCPU-hours.", "These runs were for 5 cuts of its faces together."]}}